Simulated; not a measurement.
{"formula": "Zr3Mn8Al", "space_group": "P3m1", "property": "plasma frequency and Fermi velocity", "method": {"name": "r²SCAN", "program": "The DFT code and BoltzTraP2 26.3.1", "known_error": "In our tests on 28 metals, its plasma frequencies missed the measured ones by 13% in the median and were mostly too high, most of all in the magnets Fe and FeSn, at 1.7 and 2.6 times the measured."}, "notes": ["BoltzTraP2 interpolated the bands from 1131 irreducible k-points. The sums over the Fermi surface are at 300 K, without spin–orbit coupling, averaged over magnetic domains. The plasma frequency is Drude's, unscreened. All electrons are taken to have one mean free path λ, which isn't calculated. Correlations that make electrons heavier are left out.", "These are the figures of the magnetic order that is given, and can change much with that order.", "The remaining notes are on the crystal's structure and ground state.", "A non-collinear magnetic order, of which none was calculated, may be lower.", "r²SCAN can give a metal moments that are too large, or that the real one lacks, and can choose the wrong order.", "r²SCAN's large moments on Mn made several metals' volumes over 5% too large in our tests."], "caution": "The crystal's structure or ground state is in some doubt; see the notes after the results.", "structure": {"cell": {"a": 5.165, "c": 8.228}, "sites": [["Zr", "1a", 0, 0, 0], ["Zr", "1a", 0, 0, 0.363], ["Zr", "1b", "1/3", "2/3", 0.5154], ["Mn", "1c", "2/3", "1/3", 0.4338], ["Mn", "1c", "2/3", "1/3", 0.9352], ["Mn", "3d", 0.4954, 0.5046, 0.1846], ["Mn", "3d", 0.8377, 0.1623, 0.6894], ["Al", "1b", "1/3", "2/3", 0.8782]], "relaxed_in": "r²SCAN", "starting_structure": "a calculated one from the Materials Project"}, "values": {"plasma_frequency_eV": 1.09, "rms_fermi_velocity_1e5_m_per_s": 1.05, "resistivity_times_mean_free_path_1e-16_ohm_m2": 49.8, "lowest_plasma_frequency_eV": 1.01, "highest_plasma_frequency_eV": 1.24, "resistivity_times_mean_free_path_along_best_axis_1e-16_ohm_m2": 41.4, "resistivity_times_mean_free_path_along_worst_axis_1e-16_ohm_m2": 55.4}, "ground_state": {"method": "r²SCAN", "program": "dft", "energy_above_hull_meV_per_atom": 38, "magnetic_order": "antiferromagnetic"}, "notes_on_the_results": {"notes": ["The plasma frequency is 1.01 eV in the ab plane and 1.24 along c, with a root mean square of 1.09. On their own k-mesh, these sums have 0.65 states per eV and atom at the Fermi level.", "The resistivity times λ is 55.4 × 10⁻¹⁶ Ω m² in the ab plane and 41.4 along c, with a harmonic mean of 49.8.", "The remaining notes are on the crystal's structure and ground state.", "In its magnetic order, a distortion strains the crystal by up to 1.3% and shifts atoms by up to 0.07 Å, which is averaged out in the structure that is given."]}, "run_times": {"this_property": ["r²SCAN single point with band energies, 14 runs (24 atoms, 224 k-points, spin-polarised): from 85 s (bands at 64 k-points) to 4.6 min (bands at 283 k-points) on 16 vCPUs (AMD EPYC), summing to 46 min.", "BoltzTraP2, band interpolation and Boltzmann transport, 4 runs (24 atoms, 26 bands): from 6 s (64 irreducible k-points) to 12 s (1,131 irreducible k-points) on 4 vCPUs (AMD EPYC), summing to 31 s.", "Together these used 12 vCPU-hours."]}}